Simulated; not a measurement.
{"formula": "FeAs4", "space_group": "C222_1", "property": "infrared spectrum", "method": {"name": "r²SCAN, from the harmonic vibrations at Γ and the Born charges", "program": "dft", "known_error": "In our tests of r²SCAN on 200 measured infrared and Raman lines of 41 crystals, half of the frequencies were within 1.6% and nine in ten within 7%, soft ones worst, but no intensity was compared with a measurement."}, "notes": ["By symmetry, the optical modes are 7A, seen in Raman spectra alone; and 7B1 + 6B2 + 7B3, seen in both Raman and infrared spectra.", "Only a few kinds of bond are examined in naming a mode's motion, so it may also stretch others.", "The lines are at their harmonic, transverse frequencies. Stability away from Γ wasn't calculated. Intensities are areas, averaged over directions and for a mole of the formula as it's written. A relative one has the largest as 100, and is null where symmetry forbids the line. Brackets give the direction of the field that is absorbed. Only the main shares of the kinetic energy are given.", "The remaining notes are on the crystal's structure and ground state.", "r²SCAN puts the magnetic metals Cr, Fe and Co too low in energy beside many of their compounds, so one that has been made can seem unstable, most of all where that element is among its competing phases."], "caution": "The crystal's structure or ground state is in some doubt; see the notes after the results.", "structure": {"cell": {"a": 5.389, "b": 10.97, "c": 5.931}, "sites": [["Fe", "4b", 0, 0.1787, 0.25], ["As", "8c", 0.1815, 0.1881, 0.6242], ["As", "8c", 0.2189, 0.4772, 0.7022]], "relaxed_in": "r²SCAN", "starting_structure": "a calculated one from the Alexandria database"}, "values": {"infrared_active_lines": 20, "strongest_line_cm-1": 306, "its_intensity_km_per_mol": 689, "total_intensity_km_per_mol": 2537, "highest_polar_longitudinal_frequency_cm-1": 342, "lines": [{"frequency_cm-1": 104, "symmetry": "B1 (∥ c)", "relative_intensity": 0, "raman_active": true, "kinetic_energy": "As 92%"}, {"frequency_cm-1": 110, "symmetry": "A", "relative_intensity": null, "raman_active": true, "kinetic_energy": "As 97%"}, {"frequency_cm-1": 122, "symmetry": "B2 (∥ b)", "relative_intensity": 2, "raman_active": true, "kinetic_energy": "As 99%"}, {"frequency_cm-1": 141, "symmetry": "B1 (∥ c)", "relative_intensity": 3, "raman_active": true, "kinetic_energy": "As 96%"}, {"frequency_cm-1": 148, "symmetry": "B3 (∥ a)", "relative_intensity": 0, "raman_active": true, "kinetic_energy": "As 99%"}, {"frequency_cm-1": 157, "symmetry": "B3 (∥ a)", "relative_intensity": 0, "raman_active": true, "kinetic_energy": "As 99%"}, {"frequency_cm-1": 159, "symmetry": "B1 (∥ c)", "relative_intensity": 4, "raman_active": true, "kinetic_energy": "As 97%"}, {"frequency_cm-1": 172, "symmetry": "A", "relative_intensity": null, "raman_active": true, "kinetic_energy": "As 80%, Fe 20%"}, {"frequency_cm-1": 172, "symmetry": "B1 (∥ c)", "relative_intensity": 5, "raman_active": true, "kinetic_energy": "As 95%"}, {"frequency_cm-1": 180, "symmetry": "B3 (∥ a)", "relative_intensity": 4, "raman_active": true, "kinetic_energy": "As 97%"}, {"frequency_cm-1": 194, "symmetry": "B2 (∥ b)", "relative_intensity": 22, "raman_active": true, "kinetic_energy": "As 98%", "motion": "stretches As–As"}, {"frequency_cm-1": 200, "symmetry": "B1 (∥ c)", "relative_intensity": 28, "raman_active": true, "kinetic_energy": "As 80%, Fe 20%"}, {"frequency_cm-1": 212, "symmetry": "A", "relative_intensity": null, "raman_active": true, "kinetic_energy": "As 96%", "motion": "stretches Fe–As"}, {"frequency_cm-1": 222, "symmetry": "B3 (∥ a)", "relative_intensity": 2, "raman_active": true, "kinetic_energy": "As 96%", "motion": "stretches As–As"}, {"frequency_cm-1": 227, "symmetry": "B2 (∥ b)", "relative_intensity": 0, "raman_active": true, "kinetic_energy": "As 98%"}, {"frequency_cm-1": 235, "symmetry": "A", "relative_intensity": null, "raman_active": true, "kinetic_energy": "As 86%", "motion": "stretches As–As"}, {"frequency_cm-1": 239, "symmetry": "B3 (∥ a)", "relative_intensity": 0, "raman_active": true, "kinetic_energy": "As 59%, Fe 41%", "motion": "stretches Fe–As and As–As"}, {"frequency_cm-1": 247, "symmetry": "A", "relative_intensity": null, "raman_active": true, "kinetic_energy": "As 100%", "motion": "stretches As–As"}, {"frequency_cm-1": 250, "symmetry": "B1 (∥ c)", "relative_intensity": 47, "raman_active": true, "kinetic_energy": "Fe 62%, As 38%", "motion": "stretches Fe–As"}, {"frequency_cm-1": 254, "symmetry": "B3 (∥ a)", "relative_intensity": 6, "raman_active": true, "kinetic_energy": "Fe 56%, As 44%", "motion": "stretches Fe–As"}, {"frequency_cm-1": 266, "symmetry": "B2 (∥ b)", "relative_intensity": 7, "raman_active": true, "kinetic_energy": "As 99%", "motion": "stretches As–As"}, {"frequency_cm-1": 273, "symmetry": "A", "relative_intensity": null, "raman_active": true, "kinetic_energy": "As 97%", "motion": "stretches As–As"}, {"frequency_cm-1": 276, "symmetry": "B2 (∥ b)", "relative_intensity": 39, "raman_active": true, "kinetic_energy": "As 74%, Fe 26%", "motion": "stretches As–As and Fe–As"}, {"frequency_cm-1": 292, "symmetry": "B3 (∥ a)", "relative_intensity": 56, "raman_active": true, "kinetic_energy": "Fe 77%, As 23%", "motion": "stretches Fe–As"}, {"frequency_cm-1": 295, "symmetry": "B1 (∥ c)", "relative_intensity": 42, "raman_active": true, "kinetic_energy": "Fe 82%, As 18%", "motion": "stretches Fe–As"}, {"frequency_cm-1": 306, "symmetry": "B2 (∥ b)", "relative_intensity": 100, "raman_active": true, "kinetic_energy": "Fe 52%, As 48%", "motion": "stretches Fe–As"}, {"frequency_cm-1": 315, "symmetry": "A", "relative_intensity": null, "raman_active": true, "kinetic_energy": "Fe 55%, As 45%", "motion": "stretches Fe–As"}]}, "ground_state": {"method": "r²SCAN", "program": "dft", "energy_above_hull_meV_per_atom": 30, "magnetic_order": "none"}, "notes_on_the_results": {"notes": ["The Born charges, as means over directions and each element's atoms, are −6.10 for Fe and 1.52 for As. A line's dipole needn't follow from the mean Born charges, since their principal values run from −7.19 to −4.69 for Fe and from 0.34 to 3.46 for As.", "The remaining notes are on the crystal's structure and ground state.", "Another structure of this formula, one built by analogy with a form of FeP₄, in space group C2/c, lies 13 meV per atom below the crystal.", "At its size, the gap in r²SCAN is typically 20 to 40% too narrow, by our tests, and can be under half the real one."]}, "run_times": {"this_property": ["r²SCAN DFPT Γ-point phonons, permittivity and Born charges with their ground state (10 atoms, 240 k-points, further k-points of its own for the field's response): 72 s on 16 vCPUs (Intel Xeon)."]}}